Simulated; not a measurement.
{"formula": "CuCo5Te8", "space_group": "F-43m", "property": "Bader charges", "method": {"name": "r²SCAN, with Bader's analysis of the density", "program": "our DFT code", "known_error": "In our tests on over 100 crystals, our DFT code's and VASP's mean charges of an element differed by 0.01 e in the median, and by about 0.3 e at most, in perchlorates, where our DFT code's match a calculation with all the electrons."}, "notes": ["Sites are numbered by element in the order of the structure's list, and are given only where an element's atoms differ by 0.05 e or more.", "A Bader charge is not an oxidation state: in a salt it's usually smaller, and in an alloy it also counts how the atoms share the space.", "Our own script averages the atoms' charges, and gives any maximum of the density on a bond between two like atoms of a non-metal or metalloid to those atoms.", "Electrons between the atoms, as in an electride, count as an atom's unless the density has a maximum there.", "The values leave out spin–orbit coupling.", "The remaining notes are on the crystal's structure and ground state.", "r²SCAN can give a metal moments that are too large, or that the real one lacks, and can choose the wrong order.", "r²SCAN puts the magnetic metals Cr, Fe and Co too low in energy beside many of their compounds, so this crystal's energy above the hull may be too high."], "structure": {"cell": {"a": 10.702}, "sites": [["Cu", "4a", 0, 0, 0], ["Co", "4c", 0.25, 0.25, 0.25], ["Co", "16e", 0.6255, 0.6255, 0.6255], ["Te", "16e", 0.386, 0.386, 0.386], ["Te", "16e", 0.8625, 0.8625, 0.8625]], "relaxed_in": "r²SCAN", "starting_structure": "a calculated one, made by putting other elements into a structure from the Materials Project or the Crystallography Open Database and relaxing it with the learned potential PET-OMat"}, "values": {"mean_charges_e": {"Cu": 0.17, "Co": 0.21, "Te": -0.15}, "charges_of_unlike_sites_e": {"Co1": 0.35, "Co2": 0.18, "Te1": -0.19, "Te2": -0.12}, "mean_basin_volumes_Å3": {"Cu": 16.9, "Co": 12.9, "Te": 28.1}}, "ground_state": {"method": "r²SCAN", "program": "our DFT code", "energy_above_hull_meV_per_atom": 28, "magnetic_order": "ferromagnetic"}, "run_times": {"this_property": ["Our DFT code, r²SCAN single point with Bader charges (14 atoms, 7×7×7 k-mesh, spin-polarised): 37 s on 16 vCPUs (AMD EPYC)."]}}